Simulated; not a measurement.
{"property": "core-level binding energies and their shifts (XPS)", "surface": "α-cristobalite SiO₂(101) with 2.4 OSiMe₃ and 2.4 OH per nm²", "species": "MeCHO (acetaldehyde), after a reaction on the surface. It has become C3H7O (with CH3 from the slab, bonded to the surface's Si). Within the slab 1 Si–C bond opened.", "structure_from": "r²SCAN+rVV10 in our DFT code relaxed it, after a search with a learned potential. That search was for the whole adsorbate and met this product on the way, so other products may lie lower, and the barrier to it wasn't calculated. In that functional it lies at -1.96 eV from the clean slab and the free adsorbate.", "series": ["Core levels of the products of the adsorption of aldehydes and ketones on α-cristobalite SiO₂(101) with 2.4 OSiMe₃ and 2.4 OH per nm², changing the groups on the carbonyl", "Core levels of the products of the adsorption of MeCHO on the metals, nitrides and oxides that meet in selective deposition, changing the surface"], "slab": "The slab was cut from the bulk crystal, with two sheets of tetrahedra. Its lowest layers are held at the bulk's places, and their cut bonds are capped with H. Its top was annealed with the learned potential PET-MAD-S 1.6, and r²SCAN+rVV10 then chose among several forms. SiMe₃ took the place of H in half of the silanols. Here its cell has 65 O, 36 Si, 52 H and 14 C in all, on 1.63 nm², which makes 0.61 of the added species per nm². The groups are crowded, and this is one of several ways to place them.", "definition": "A binding energy is the energy that takes one electron out of that atom's core shell, with the other electrons relaxed and the nuclei held, as in the main line of an X-ray photoelectron spectrum (XPS). It counts from the clean face's vacuum level, with the substrate's own lines held where they are on the clean face, as spectra are aligned in practice. A measured spectrum counts from the sample's Fermi level, and so lies several eV lower, so it's the distances between the lines here, the substrate's included, that compare with one. A shift is this line less the other, so that a positive one is a higher binding energy. Its initial-state part is the change in the depth of the shell's Kohn–Sham level without a hole, and its final-state part is the rest, which is negative where the hole is better screened. Satellites, multiplets and vibrations are left out.", "method": "Plane-wave PAW DFT in VASP 6.6.1, in r²SCAN, HSE06 and PBEsol, all on that one structure, with a cutoff of 450 eV, real-space projectors, Gaussian smearing of 0.05 eV, the Γ point, and the Coulomb kernel cut off across the vacuum. The PAW files are O, Si_GW, H and C. Each energy is the difference of two self-consistent total energies, with and without the hole (ΔSCF). The hole is spherical and has no spin, and the rest of the core is frozen. The runs have no spin. The electron leaves the slab. Our own classical correction turns the thin slab, with a hole in every cell, into a thick solid with one hole. It treats the hole as a charge in a layered dielectric (after Komsa and Pasquarello, Phys. Rev. Lett. 110, 095505, 2013), whose permittivity is the slab's own answer to a field in r²SCAN. With a hole the bands' fillings are held, with few or no empty bands, so VASP's warnings of too few bands and of their order are expected. The energy is minimised until a step gains under 3 meV, or for at most 16 steps (twice, if those still gain over 30), in PBEsol from the ground state's orbitals, and then in each other functional from the last one's. That aims at the state which grows out of the ground state, though where the hole pulls an empty level down, electrons can drift into it. Charges are Bader's, from critic2, and count the hole's own. They're only a rough guide to a shift, since a hole makes its atom's basin swell, and the border between two atoms of one element moves easily. So a species' gain of Bader electrons overstates what the hole draws from the slab, most of all where its atom is bonded to the surface. A bond here is a distance within about 0.4 Å of the sum of two covalent radii.", "scale": "The calculation gives only differences, so each functional is made to match one measured line of each element, which no shift depends on: O 1s at 539.9 eV in H2O gas (as given by Ozaki et al., 2016); C 1s at 290.84 eV in CH4 gas (as given by Wang and Chong, 2025); Si 2p3/2 at 107.1 eV in SiH4 gas (our estimate from the 107.3 eV that Ozaki et al., 2016 give for Si 2p, which we take for the doublet's centre).", "known_errors": "Our lab check was on OH, water and small molecules on oxides, half of them on TiO₂. r²SCAN missed 14 measured shifts between two lines of one element in one sample by 0.30 eV on average, or 11% of their mean size (HSE06 by 0.31 eV and PBEsol by 0.29 eV), and by 1.1 at most, and had the right sign in 14 of the 14 of 0.2 eV or more. It missed 4 distances between lines of unlike elements by 0.34 eV on average, or 0.16% (HSE06 by 0.26 eV and PBEsol by 0.53 eV), and by 0.5 at most. That met our own marks. It had no case like this one, with such a species on this sort of substrate, so these values' errors may be larger. On the molecules by which we chose the PAW files, r²SCAN's shifts differed on average from those of all-electron PySCF, whose whole core relaxes, by 0.03 eV for O (2%; 8 molecules; 0.05 eV in the final-state part alone), 0.05 eV for C (1%; 10 molecules; 0.03 eV in the final-state part alone) and 0.18 eV for Si (7%; 6 molecules; 0.11 eV in the final-state part alone). In tests on a few insulators and semiconductors, a line moved by 0.03 eV on average and 0.16 at most with the holes twice as far apart, at the same coverage (21 holes, in PBEsol); by 0.03 eV on average and 0.10 at most with a thicker slab (9 holes, in PBEsol); by 0.01 eV on average and 0.08 at most with a finer k-mesh (15 holes, in PBEsol); by 0.03 eV on average and 0.13 at most with a cutoff of 600 eV and exact projectors (9 holes, in r²SCAN). Between our thin slabs of one compound, the distance of the substrate's own lines from each other varies by up to about 0.4 eV (0.7 in SrTiO₃). No shift of a surface species from a free molecule was checked against measurements, and such a one also has the error of the face's vacuum level. The lines are for this coverage, and include the field of the species in the other cells. In three PBEsol tests outside metals, a quarter of the coverage moved a line by 0.14 to 0.37 eV, or 14 to 27% of the species' change to the vacuum level. A line also depends on its structure: bonds 0.02 Å shorter moved one molecule's Hf 4f by 0.22 eV.", "substrate": {"about": "Its own lines are of a hole on one atom near the clean slab's middle, which is only 7 Å under its outermost atoms, moved by their initial-state shifts to the mean of that element's atoms there.", "binding_energy_eV": {"Si 2p3/2": {"r²SCAN": 107.84, "HSE06": 107.87, "PBEsol": 107.58}, "O 1s": {"r²SCAN": 537.27, "HSE06": 537.23, "PBEsol": 537.22}}, "electronic_permittivity_in_the_slab's_middle_in_r²SCAN": 2.2, "change_of_the_vacuum_level_from_the_clean_face's_in_r²SCAN_eV": -0.25}, "lines": [{"line": "O 1s", "atom": "O1", "which_is": "O in C2H4O, bonded to C, and to Si of the surface", "atoms_like_it_with_itself": 1, "bond_lengths_ang": {"C": [1.44], "surface Si": [1.66]}, "hydrogen_bonds": ["accepted from O, 2.03 Å from the H"], "height_over_the_clean_face's_outermost_heavy_atom_ang": -1.1, "binding_energy_eV": {"r²SCAN": 536.95, "HSE06": 536.91, "PBEsol": 537.02}, "shifts": [{"from": "the substrate's own line", "eV": {"r²SCAN": -0.32, "HSE06": -0.32, "PBEsol": -0.21}, "initial-state_part_in_r²SCAN_eV": -0.08, "final-state_part_in_r²SCAN_eV": -0.24}, {"from": "free MeCHO's O bonded to C", "eV": {"r²SCAN": -1.5, "HSE06": -1.55, "PBEsol": -1.55}, "initial-state_part_in_r²SCAN_eV": -0.07, "final-state_part_in_r²SCAN_eV": -1.43}], "in_r²SCAN": {"bader_charge_without_and_with_the_hole_e": [-1.39, -0.79], "species'_gain_of_bader_electrons_with_the_hole": 0.34, "correction_for_the_hole's_images_already_included_eV": 2.23}}, {"line": "C 1s", "atom": "C2", "which_is": "C in C2H4O, bonded to H, O and C, and to C of the surface", "atoms_like_it_with_itself": 1, "bond_lengths_ang": {"H": [1.1], "O": [1.44], "C": [1.52], "surface C": [1.51]}, "height_over_the_clean_face's_outermost_heavy_atom_ang": 0.1, "binding_energy_eV": {"r²SCAN": 291.64, "HSE06": 291.69, "PBEsol": 291.63}, "shifts": [{"from": "free MeCHO's C bonded to H, O and C", "eV": {"r²SCAN": -2.43, "HSE06": -2.48, "PBEsol": -2.39}, "initial-state_part_in_r²SCAN_eV": -0.86, "final-state_part_in_r²SCAN_eV": -1.57}], "in_r²SCAN": {"bader_charge_without_and_with_the_hole_e": [0.48, -0.56], "species'_gain_of_bader_electrons_with_the_hole": 0.64, "correction_for_the_hole's_images_already_included_eV": 2.3}}, {"line": "C 1s", "atom": "C3", "which_is": "C in C2H4O, bonded to 3 H and C", "atoms_like_it_with_itself": 1, "bond_lengths_ang": {"H": [1.09, 1.09, 1.09], "C": [1.52]}, "height_over_the_clean_face's_outermost_heavy_atom_ang": 0.8, "binding_energy_eV": {"r²SCAN": 289.94, "HSE06": 289.95, "PBEsol": 289.91}, "shifts": [{"from": "free MeCHO's C bonded to 3 H and C", "eV": {"r²SCAN": -1.54, "HSE06": -1.55, "PBEsol": -1.57}, "initial-state_part_in_r²SCAN_eV": -0.51, "final-state_part_in_r²SCAN_eV": -1.03}], "in_r²SCAN": {"bader_charge_without_and_with_the_hole_e": [-0.04, -1.11], "species'_gain_of_bader_electrons_with_the_hole": 0.23, "correction_for_the_hole's_images_already_included_eV": 2.35}}, {"line": "Si 2p3/2", "atom": "Si4", "which_is": "surface Si bonded to O and 2 C, and to O of the species", "atoms_like_it_with_itself": 1, "bond_lengths_ang": {"O": [1.63], "C": [1.85, 1.86], "species O": [1.66]}, "height_over_the_clean_face's_outermost_heavy_atom_ang": -1.3, "binding_energy_eV": {"r²SCAN": 106.54, "HSE06": 106.56, "PBEsol": 106.43}, "shifts": [{"from": "the substrate's own line", "eV": {"r²SCAN": -1.31, "HSE06": -1.31, "PBEsol": -1.16}, "initial-state_part_in_r²SCAN_eV": -1.12, "final-state_part_in_r²SCAN_eV": -0.19}], "in_r²SCAN": {"bader_charge_without_and_with_the_hole_e": [3.01, 2.6], "correction_for_the_hole's_images_already_included_eV": 2.21}}, {"line": "C 1s", "atom": "C5", "which_is": "surface C bonded to 3 H, and to C of the species", "atoms_like_it_with_itself": 1, "bond_lengths_ang": {"H": [1.09, 1.09, 1.09], "species C": [1.51]}, "height_over_the_clean_face's_outermost_heavy_atom_ang": -0.1, "binding_energy_eV": {"r²SCAN": 289.68, "HSE06": 289.68, "PBEsol": 289.65}, "in_r²SCAN": {"bader_charge_without_and_with_the_hole_e": [-0.01, -1.09], "correction_for_the_hole's_images_already_included_eV": 2.28}}], "agreement_of_the_functionals": {"shifts_whose_sign_they_agree_on": 5, "shifts_whose_sign_they_disagree_on": 0, "their_mean_span": "0.09 eV, or 6% of the shifts' mean size"}, "clean_face's_top_atoms'_binding_energies_in_r²SCAN_eV": ["C bonded to 3 H and Si, 0.0 Å deep: 289.00", "Si bonded to O and 3 C, 1.4 Å deep: 105.70", "O bonded to H and Si, 3.3 Å deep: 537.76", "Si bonded to 4 O, 4.9 Å deep: 107.86", "O bonded to 2 Si, 2.7 Å deep: 536.72", "C bonded to 3 H and Si, 0.8 Å deep: 288.84", "C bonded to 3 H and Si, 1.9 Å deep: 288.60", "Si bonded to 4 O, 4.3 Å deep: 107.73"], "structure": {"about": "In Å, with z along the outward normal. The atoms with lines are numbered, and the rest of the species and the slab's nearest atoms follow.", "cell_ang": [[12.857, 0.0, 0.0], [-2.052, 12.692, 0.0], [0.0, 0.0, 23.0]], "atoms": ["O1 0.00 0.00 0.00", "C2 -0.14 -0.68 1.27", "C3 -1.48 -0.37 1.92", "Si4 0.04 1.65 -0.13", "C5 0.02 -2.16 1.01", "H -2.29 -0.60 1.23", "H -1.56 0.68 2.20", "H -1.60 -0.97 2.82", "H 0.67 -0.34 1.93", "H 0.98 -2.38 0.54", "H -0.06 -2.72 1.94", "H -0.76 -2.50 0.33", "O 0.57 1.89 -1.66", "C -1.63 2.41 0.10", "C 1.23 2.38 1.09", "H 0.36 -1.14 -1.64", "H 2.42 -0.59 0.68", "H -1.72 2.83 1.11", "H -4.16 -2.17 1.17", "H 1.40 3.43 0.87", "H 0.82 2.32 2.10", "H -1.79 3.21 -0.62", "H -2.43 1.68 -0.04", "H 2.20 1.88 1.08", "H -3.03 -2.82 -0.03", "C -4.07 -2.55 0.14", "H 3.51 -0.05 1.96", "H -4.31 -1.72 -0.53", "O 0.75 -1.92 -2.08", "C 3.45 -0.63 1.04", "H -1.65 -4.57 0.42", "Si 0.77 2.45 -3.14", "H 3.14 1.85 -1.21"]}, "run_times": ["the ground state of a slab in VASP, in PBEsol and then r²SCAN and then HSE06, with its answer to a field (167 atoms): 2,536 s on 16 vCPUs (AMD EPYC).", "a core hole of a slab in VASP, in PBEsol and then r²SCAN and then HSE06, 5 runs (167 atoms): 811 to 1,299 s each on 16 vCPUs (AMD EPYC, Intel Xeon)."]}